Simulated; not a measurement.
{"material": "amorphous Si₅₆Al₄₄ oxynitride with 9% N", "nominal_atomic_percent": {"Al": 16.28, "N": 5.67, "O": 57.34, "Si": 20.72}, "how_its_cells_were_made": "The learned potential PET-MAD-S 1.6 cooled 6 melts of about 100 atoms (starting temperature 3800 to 4400 K) at 84 to 96 K/ps, with its pressure corrected to DFT's, to 45% of their starting temperature, and then to 300 K in a few ps. VASP, in r²SCAN+rVV10 without spin, then relaxed each glass's atoms and volume at 0 K. Springs kept the hot anions from pairing. So fast a quench leaves more disorder than a real glass has, and the composition may really crystallise or unmix.", "cell": "Number 2 of 6. One cell's values scatter about the glass's.", "atoms_in_the_cell": {"Al": 17, "N": 5, "O": 58, "Si": 20}, "structure": {"method": "A learned potential's quench, last relaxed in r²SCAN+rVV10 by our DFT code.", "cubic_cell_side_angstrom": 10.72, "positions_angstrom": {"Al": [[4.82, 8.99, 9.87], [2.1, 9.67, 0.04], [6.93, 4.74, 9.15], [5.15, 2.99, 2.21], [9.76, 1.09, 7.36], [8.85, 6.57, 2.6], [0.82, 1.78, 0.51], [0.82, 1.89, 3.2], [3.59, 8.31, 2.66], [6.35, 6.74, 4.11], [2.17, 6.86, 9.48], [5.08, 3.65, 7.43], [8.29, 8.33, 5.38], [0.16, 4.6, 2.24], [6.85, 0.68, 5.6], [7.46, 9.73, 8.1], [2.94, 5.38, 2.0]], "N": [[3.97, 4.53, 6.28], [1.95, 6.1, 7.83], [0.28, 9.55, 10.49], [3.31, 9.65, 1.48], [5.05, 0.36, 4.63]], "O": [[7.46, 6.27, 8.61], [4.18, 6.78, 1.87], [9.69, 9.15, 4.74], [8.83, 2.35, 1.51], [2.15, 8.1, 3.57], [9.92, 6.33, 7.74], [3.29, 10.7, 7.65], [2.67, 1.21, 3.07], [8.6, 0.38, 3.29], [8.92, 10.67, 8.63], [2.68, 1.47, 5.6], [8.38, 8.41, 7.22], [3.13, 7.01, 5.61], [1.34, 5.68, 1.65], [5.11, 4.15, 9.18], [0.7, 0.61, 7.24], [6.85, 4.04, 7.45], [2.35, 0.89, 0.32], [9.6, 7.67, 1.47], [6.69, 3.64, 2.0], [4.69, 2.05, 7.68], [4.47, 2.88, 3.99], [5.81, 5.75, 0.06], [5.75, 8.35, 0.45], [4.75, 8.93, 6.31], [9.07, 2.67, 7.34], [0.44, 4.81, 6.0], [6.08, 8.57, 8.46], [0.62, 6.99, 10.18], [8.68, 10.68, 0.53], [2.06, 9.57, 5.7], [6.34, 0.19, 7.33], [3.17, 5.7, 10.3], [8.75, 0.49, 5.93], [1.04, 3.05, 1.64], [4.1, 4.09, 1.2], [6.98, 9.6, 5.1], [5.1, 8.3, 3.75], [0.23, 0.84, 4.47], [6.94, 2.4, 5.56], [7.8, 3.83, 10.29], [6.87, 6.68, 2.26], [4.53, 6.67, 7.8], [5.0, 10.69, 9.55], [0.02, 3.41, 3.8], [8.65, 4.36, 5.36], [8.11, 7.1, 4.18], [0.06, 0.81, 1.88], [0.61, 7.4, 5.83], [8.99, 8.06, 9.66], [6.46, 7.13, 5.96], [4.76, 1.42, 1.61], [10.18, 5.74, 3.63], [5.51, 5.24, 4.11], [10.52, 1.44, 9.88], [9.09, 4.88, 1.66], [2.95, 4.86, 3.66], [3.06, 8.48, 9.73]], "Si": [[4.78, 0.54, 8.05], [9.61, 10.72, 4.57], [10.15, 4.59, 4.77], [5.52, 7.74, 7.11], [0.56, 6.16, 6.89], [5.34, 9.45, 4.89], [3.76, 1.4, 4.41], [9.12, 0.82, 1.83], [8.72, 7.18, 8.33], [4.47, 4.85, 10.48], [2.1, 0.23, 6.55], [8.04, 3.71, 1.15], [5.73, 6.95, 1.17], [10.26, 8.0, 0.05], [3.33, 6.0, 6.86], [3.4, 0.58, 1.61], [4.19, 4.5, 4.6], [1.93, 8.05, 5.15], [9.82, 10.7, 10.06], [7.94, 3.33, 6.41]]}}, "density": {"method": "The volume that VASP's r²SCAN+rVV10 gave after the learned potential's quench.", "known_error": "It was 4% from the measured density (root mean square) in 45 oxide glasses and dense films.", "g_per_cm3": 2.72}, "thermal_conductivity": {"method": "Calculated by the harmonic theory of Allen and Feldman, in r²SCAN+rVV10 without spin, by our plane-wave PAW DFT code. That relaxed the cell's atoms again at its volume, to 0.003 eV/Å, and found its force constants by perturbation theory, at 500 eV and Γ. They were interpolated to 4×4×4 wavevectors, with the long-ranged forces of the Born charges. A mode's diffusivity sums its couplings to the others by the heat flux, and we gave that sum's delta function a Gaussian's standard deviation of 1.5 meV, which is four spacings of the lower half of the modes. The modes have Bose–Einstein statistics, and the structure is frozen at every temperature. Anharmonicity, the long free paths of sound waves, any electrons' heat and a film's interfaces are left out.", "known_error": "It usually reads low, and it failed its check on films. For about 55 bulk oxide glasses at room temperature, it gave a median 0.8 of the measured value, and 0.65 to 1.1 for eight in ten. About a quarter of those were measured as diffusivities, which we multiplied by our own heat capacities. For 19 oxide and nitride films the median was 0.8 too, but that range was 0.5 to 1.6, and it predicted the changes between one laboratory's films no better than assuming none. In–Zn and In–Ga–Zn oxides read 0.45 to 0.75, and no oxide of Hf or Zr could be checked. Other temperatures are nearly unchecked, and the cold values can be much lower still, as Si₃N₄'s was at 100 K.", "at_300_k_w_per_m_k": 1.06, "along_x_y_and_z_at_300_k_w_per_m_k": [1.04, 1.04, 1.08], "by_temperature_w_per_m_k": {"100 K": 0.45, "150 K": 0.677, "200 K": 0.844, "250 K": 0.965, "300 K": 1.06, "400 K": 1.18, "500 K": 1.25, "600 K": 1.3}}, "dielectric_response": {"method": "Perturbation theory in r²SCAN+rVV10 by our DFT code, on a shifted 2×2×2 mesh, with the ions' part from the harmonic modes at Γ. One soft mode can dominate that part in a cell.", "known_error": "These weren't themselves checked against measurements. In 356 oxide cells both constants were a median 2% above those of a method in VASP, whose static constant erred by about 25% against measured oxides. That one was 1.6 to 1.8 times too high for five of nine films with much La or Zr, and only 0.4 to 0.6 of the four highest measured constants, those of Nb₂O₅, SrTa₂O₆, LaLuO₃ and a bismuth borate.", "electronic_dielectric_constant": 2.59, "static_dielectric_constant": 6.19, "mean_born_charges_e": {"Al": 2.79, "N": -2.0, "O": -1.73, "Si": 3.14}}, "run_times": ["r²SCAN+rVV10 relaxation, perturbation theory with a field and Allen–Feldman sums in our DFT code (100 atoms): 336 s on 16 vCPUs (AMD EPYC)."]}